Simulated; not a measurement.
{"formula": "LaMnFeSi2", "space_group": "I-4m2", "property": "electric field gradients and quadrupole couplings", "method": {"name": "r²SCAN", "program": "dft", "known_error": "In our tests on 74 crystals, none a known magnet or with a U, 83 quadrupole couplings lay typically 10% from the measured ones, but small ones can be far off, and in four salts with nearly degenerate d orbitals Fe's Mössbauer splittings were mostly 1.6 to 3 times too large."}, "notes": ["The gradients are for atoms at rest. Vzz is the tensor's principal value of largest size. A coupling is the size of eQVzz/h, for the isotope's tabulated quadrupole moment Q (Stone, IAEA, INDC(NDS)-0833, 2021).", "The remaining notes are on the crystal's structure and ground state.", "r²SCAN puts the magnetic metals Cr, Fe and Co too low in energy beside many of their compounds, so one that has been made can seem unstable, most of all where that element is among its competing phases.", "r²SCAN can give a metal moments that are too large, or that the real one lacks, and can choose the wrong order."], "caution": "Some of these results are doubtful; see the notes after them.", "values": {"sites": {"La": {"Vzz_1e21_V_per_m2": -2.7, "asymmetry": 0.68, "isotope": "139La", "quadrupole_coupling_size_MHz": 13.4, "highest_NQR_line_MHz": 2.74}, "Mn": {"Vzz_1e21_V_per_m2": 0.79, "asymmetry": 0.77, "Vzz_axis": "at 67° to its shortest bond (to Si)", "isotope": "55Mn", "quadrupole_coupling_size_MHz": 6.32, "highest_NQR_line_MHz": 1.74}, "Fe": {"Vzz_1e21_V_per_m2": -2.0, "asymmetry": 0.95}, "Si": {"Vzz_1e21_V_per_m2": 3.15, "asymmetry": 0.31}}}, "structure": {"cell": {"a": 4.101, "c": 10.52}, "sites": [["La", "2a", 0, 0, 0], ["Mn", "2c", 0, 0.5, 0.25], ["Fe", "2d", 0, 0.5, 0.75], ["Si", "4e", 0, 0, 0.3786]], "relaxed_in": "r²SCAN", "starting_structure": "a calculated one from the Materials Project"}, "ground_state": {"method": "r²SCAN", "program": "dft", "energy_above_hull_meV_per_atom": 24, "magnetic_order": "antiferromagnetic"}, "notes_on_the_results": {"notes": ["By Löwdin's projections, Mn's d orbitals hold 5.67 electrons, and dxy + dx²−y² − (dxz + dyz)/2 − dz² is +0.03, with z along the axis of Vzz. These counts move charge from anions to cations, so they compare only between sites with like neighbours, and to about 0.03 electron. A positive imbalance makes Vzz more positive, but uneven p orbitals, which aren't counted, often outweigh it.", "At La, Fe and Si, a coarser mesh of k-points may change the gradient by up to a quarter, or by 0.04 × 10²¹ V/m² where it is small.", "The gradients are those of the magnetic state, whose order, uneven filling of the orbitals or slight distortion can give a site a gradient or an asymmetry that the structure's symmetry forbids. Where it makes a site's atoms differ, the largest is given. Vzz runs from +2.73 to +3.15 at Si. An NQR line leaves out the hyperfine field of that order, which would split it.", "Where the asymmetry is near 1, Vzz's sign and axis say little.", "The remaining notes are on the crystal's structure and ground state.", "In its magnetic order, a distortion strains the crystal by up to 0.9% and shifts atoms by up to 0.05 Å, which is averaged out in the structure that is given."]}, "run_times": {"this_property": ["r²SCAN single point with electric field gradients, 2 runs (10 atoms, spin-polarised): 81 s (1,152 k-points) and 2.3 min (2,304 k-points) on 16 vCPUs (AMD EPYC).", "r²SCAN single point (10 atoms, 540 k-points, spin-polarised): 50 s on 16 vCPUs (AMD EPYC).", "Together these used 72 vCPU-minutes."]}}